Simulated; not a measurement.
{"material": "amorphous As₃₇Te₆₃", "nominal_atomic_percent": {"As": 37.0, "Te": 63.0}, "how_its_cells_were_made": "A learned potential (a NEP) cooled 6 melts of about 100 atoms (starting temperature 1200 K) at 0.7 K/ps, under 0.3 GPa, and another, PET-MAD, annealed them. VASP, in r²SCAN+rVV10 without spin, then relaxed each glass's atoms and volume at 0 K. The melts were cooled under a load, which was chosen to bring six trial glasses near their measured densities. So fast a quench leaves more disorder than a real glass has, and the composition may really crystallise or unmix.", "cell": "Number 2 of 6. One cell's values scatter about the glass's.", "atoms_in_the_cell": {"As": 38, "Te": 64}, "structure": {"method": "A learned potential's quench, last relaxed in r²SCAN+rVV10 by our DFT code.", "cubic_cell_side_angstrom": 15.042, "positions_angstrom": {"As": [[11.48, 6.59, 0.4], [4.15, 3.73, 10.32], [14.16, 13.93, 9.19], [0.57, 7.89, 5.81], [3.33, 10.7, 6.14], [6.44, 9.08, 5.83], [14.68, 8.11, 0.07], [5.29, 5.65, 0.52], [8.03, 9.85, 14.21], [3.57, 1.97, 4.17], [9.5, 6.15, 6.96], [4.27, 13.77, 12.96], [4.97, 10.39, 11.76], [13.79, 5.76, 14.92], [12.5, 8.84, 0.95], [9.79, 6.37, 9.45], [7.55, 2.89, 11.13], [5.22, 0.39, 3.34], [6.26, 12.31, 12.75], [2.53, 4.61, 8.5], [2.57, 14.6, 6.67], [6.21, 3.26, 9.01], [11.74, 13.18, 2.31], [11.49, 5.69, 2.72], [13.6, 1.26, 1.2], [2.84, 7.2, 5.07], [11.47, 12.14, 10.08], [1.27, 11.72, 11.64], [0.0, 14.27, 0.89], [10.19, 4.88, 12.67], [7.85, 13.63, 2.46], [10.57, 1.02, 3.76], [8.22, 7.96, 0.76], [12.31, 6.64, 9.22], [3.41, 1.38, 10.83], [4.76, 2.9, 6.18], [3.7, 9.68, 13.8], [5.36, 0.87, 12.28]], "Te": [[2.94, 10.17, 2.47], [10.05, 0.03, 8.23], [14.74, 5.05, 2.25], [6.17, 11.43, 0.18], [13.43, 4.34, 8.31], [10.43, 3.6, 6.97], [10.82, 3.27, 14.68], [8.98, 9.26, 6.59], [14.51, 13.62, 11.83], [5.82, 7.86, 1.82], [0.77, 2.69, 1.19], [12.44, 9.69, 9.82], [11.35, 9.16, 12.79], [12.42, 0.84, 5.73], [1.71, 12.24, 7.46], [2.16, 5.65, 13.15], [12.55, 12.77, 6.36], [8.59, 0.58, 0.92], [9.17, 6.47, 3.64], [1.93, 11.59, 14.19], [7.41, 0.3, 10.69], [13.06, 7.74, 3.32], [6.71, 2.37, 2.09], [8.74, 8.85, 9.3], [4.11, 2.14, 14.9], [12.14, 0.51, 9.94], [0.45, 4.6, 10.16], [2.24, 8.21, 12.07], [0.65, 0.77, 8.15], [4.76, 4.96, 12.65], [3.34, 13.05, 10.6], [12.12, 11.22, 4.07], [12.75, 1.52, 13.67], [9.63, 12.14, 1.13], [6.62, 8.43, 12.49], [3.8, 14.74, 1.21], [14.3, 8.97, 12.65], [4.81, 15.02, 8.07], [0.28, 10.79, 3.28], [9.33, 9.18, 2.8], [0.25, 13.71, 3.51], [10.66, 11.87, 12.53], [9.11, 12.51, 8.97], [6.67, 1.06, 6.21], [5.71, 5.14, 5.14], [8.99, 3.04, 4.62], [1.14, 8.48, 8.31], [7.5, 4.43, 0.08], [13.01, 9.91, 7.07], [4.16, 4.24, 2.7], [5.36, 10.36, 7.82], [2.02, 1.88, 13.06], [9.24, 14.0, 4.68], [2.33, 7.48, 2.43], [12.44, 6.04, 12.03], [3.54, 7.1, 8.44], [1.13, 5.31, 5.74], [14.54, 1.63, 4.18], [6.67, 11.04, 3.99], [6.66, 5.65, 8.02], [4.4, 12.64, 4.67], [13.24, 12.49, 0.3], [10.09, 3.24, 10.6], [12.04, 7.07, 6.46]]}}, "density": {"method": "The volume that VASP's r²SCAN+rVV10 gave after the learned potential's quench.", "known_error": "It was about 4% under the measured density in 32 chalcogenide glasses and films.", "g_per_cm3": 5.37}, "thermal_conductivity": {"method": "Calculated by the harmonic theory of Allen and Feldman, in r²SCAN+rVV10 without spin, by our plane-wave PAW DFT code. That relaxed the cell's atoms again at its volume, to 0.003 eV/Å, and found its force constants by perturbation theory, at 300 eV and Γ. They were interpolated to 4×4×4 wavevectors. The long-ranged forces of the Born charges are left out in this cell, where the filled and empty levels at that k-point, which may be a defect's, lie within 0.5 eV, and the levels there are smeared by 0.05 eV. A mode's diffusivity sums its couplings to the others by the heat flux, and we gave that sum's delta function a Gaussian's standard deviation of 0.28 meV, which is four spacings of the lower half of the modes. The modes have Bose–Einstein statistics, and the structure is frozen at every temperature. Anharmonicity, the long free paths of sound waves, any electrons' heat and a film's interfaces are left out.", "known_error": "It usually reads low, and it failed its check on changes. For about 35 chalcogenide glasses and films at room temperature, it gave a median of about 0.75 of the measured value, and 0.6 to 1.15 for eight in ten. Most bulk selenides read about 0.7, as did Ge₂Sb₂Te₅, the best-measured film, while one laboratory's films and two Te-rich glasses mostly read high. It followed the changes among bulk Ge–Ga–Se glasses, but among like tellurides it did worse than assuming none. Other temperatures are unchecked, and many such glasses soften or crystallise below 600 K.", "at_300_k_w_per_m_k": 0.128, "along_x_y_and_z_at_300_k_w_per_m_k": [0.131, 0.129, 0.124], "by_temperature_w_per_m_k": {"100 K": 0.12, "150 K": 0.125, "200 K": 0.127, "250 K": 0.127, "300 K": 0.128, "400 K": 0.128, "500 K": 0.129, "600 K": 0.129}}, "run_times": ["r²SCAN+rVV10 relaxation, perturbation theory and Allen–Feldman sums in our DFT code (102 atoms): 2,889 s on 16 vCPUs (AMD EPYC)."]}